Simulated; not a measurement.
{"formula": "AlSb", "space_group": "P4_2/mnm", "property": "refractive index and optical absorption", "method": {"name": "r²SCAN+rVV10 by independent particles, moved to HSE06's gap, without excitons, local fields, phonons or spin–orbit coupling", "program": "dft", "known_error": "In our tests on 54 crystals with direct gaps over 1.2 eV, it missed the refractive index measured below the gap by 3% on average, while Abbe numbers were about a quarter too high, and absorption near the edge was often only half the measured."}, "notes": ["If p, d or f levels of Sb form a band edge, spin–orbit coupling mixes them, which can brighten a weak or forbidden transition, though not one that parity forbids, and can shrink the spread between polarisations.", "The onsets share the error of HSE06's gap. In our tests on 150 semiconductors to which it gave 1 to 4 eV, HSE06 missed the measured gap by 0.3 eV on average, and was up to about 1 eV too narrow in ionic ones.", "The remaining notes are on the crystal's structure and ground state.", "Without spin–orbit coupling, a narrow gap in r²SCAN+rVV10 of a compound of Sb, Te, Hg or Tl can be too wide as well as too narrow.", "With spin–orbit coupling a gap in r²SCAN+rVV10 is usually too narrow, so it needn't be nearer the real one than the gap without."], "caution": "Some of these results are doubtful; see the notes after them.", "values": {"refractive_index_at_long_wavelengths": 3.08, "electronic_permittivity": 9.47, "refractive_index_at_589_nm": 3.6, "refractive_index_at_589_nm_by_polarisation": {"across c": 3.67, "along c": 3.43}, "birefringence_at_long_wavelengths": 0.09, "birefringence_at_589_nm": 0.242, "abbe_number": null, "onset_of_direct_absorption_at_1_per_μm_eV": 2.18, "onset_above_band_gap_eV": 0.83, "onset_of_direct_absorption_at_10_per_μm_eV": 2.74, "direct_absorption_at_589_nm_per_μm": 0.8, "efficiency_of_an_ideal_solar_cell_0.5_μm_thick_by_direct_absorption_percent": 12.9}, "measured": ["Measured on AlSb (cubic, F-43m): electronic permittivity 10.24.", "Measured on AlSb (cubic, F-43m): electronic permittivity 9.88.", "Measured on AlSb (zincblende, F-43m): refractive index 3.4 (300 K).", "Measured on AlSb (F-43m): refractive index 3.1 (at 10000 nm, 300 K, transmission and reflectance).", "Measured on AlSb (F-43m): refractive index 3.2 (298 K).", "Measured on AlSb (F-43m): refractive index 3.3 (at 2000 nm, 300 K, transmission and reflectance).", "Measured on AlSb (cubic, F-43m): refractive index 3.2 (at 5000 nm).", "Measured on AlSb (F-43m): refractive index 3.445 (at the band-gap energy)."], "structure": {"cell": {"a": 7.489, "c": 4.374}, "sites": [["Al", "4f", 0.1721, 0.1721, 0], ["Sb", "4g", 0.1864, 0.8136, 0]], "relaxed_in": "r²SCAN+rVV10", "starting_structure": "a calculated one from the Alexandria database"}, "ground_state": {"method": "r²SCAN+rVV10", "program": "dft", "energy_above_hull_meV_per_atom": 84, "magnetic_order": "none"}, "notes_on_the_results": {"notes": ["Every transition is moved up by 0.30 eV, which makes the least direct gap 1.53 eV, as in HSE06. The band gap in HSE06 is 1.35 eV, and without phonons nothing is absorbed between the two.", "The transition across r²SCAN+rVV10's least direct gap, at Γ, is weak: its Kane energy 2|p|²/m is 0.19 eV, as a mean over polarisations (0.29 across c and 0.00 along c). That is summed over the 2 transitions within about 0.03 eV of the lowest. The first transition at that point whose mean Kane energy is 1 eV or more lies 0.92 eV higher.", "Direct absorption that is under 1 per μm, but can still matter in a thick piece, begins at the least direct gap of 1.53 eV.", "Some polarisation reaches 1 per μm at 2.08 eV, and at 2.64 eV all of them do, a spread of 0.57 eV. By axis, it is first reached at 2.08 eV across c and 2.64 eV along c.", "Up to 9 eV, the mean ε₂, smoothed, has a peak of 23 at 4.2 eV.", "Light of 589 nm lies above the direct gap, so the index there is the real part of a complex one, which we haven't tested and which can change fast with the wavelength. The mean index rises by 0.5843 from 656 to 486 nm, for an Abbe number of 4.4, which doesn't count, since the crystal absorbs at or near those wavelengths.", "Sunlight (AM1.5G) offers 34.7 mA/cm² above the band gap of 1.35 eV, of which a film 500 nm thick on a mirror, with no reflection at its front, absorbs 13.6 by direct transitions. With only the radiative loss of a perfect absorber with that gap, a film's efficiency would be 12.9%.", "Spin–orbit coupling, which is left out, narrows the least direct gap by 0.23 eV, and may move the onsets by as much. The absorption at 589 nm could then be much stronger.", "The remaining notes are on the crystal's structure and ground state.", "The crystal lies 84 meV per atom above another structure of this formula, a measured one (COD 9008832) in space group F-43m."]}, "run_times": {"this_property": ["HSE06 single point with band energies (8 atoms, 54 k-points, bands at 2 k-points): 13 s on 16 vCPUs (AMD EPYC).", "r²SCAN+rVV10 single point with independent-particle optics, 2 runs (8 atoms, 72 k-points): 11 s (1 k-point for the optics, 14 empty bands) and 82 s (44 empty bands) on 4 vCPUs (AMD EPYC).", "Together these used 9.7 vCPU-minutes."]}}